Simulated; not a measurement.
{"formula": "Hf3TiV8", "space_group": "Cm", "property": "plasma frequency and Fermi velocity", "method": {"name": "r²SCAN", "program": "The DFT code and BoltzTraP2 26.3.1", "known_error": "In our tests on 28 metals, its plasma frequencies missed the measured ones by 13% in the median and were mostly too high, most of all in the magnets Fe and FeSn, at 1.7 and 2.6 times the measured."}, "notes": ["BoltzTraP2 interpolated the bands from 775 irreducible k-points. The sums over the Fermi surface are at 300 K, without spin–orbit coupling. The plasma frequency is Drude's, unscreened. All electrons are taken to have one mean free path λ, which isn't calculated. Correlations that make electrons heavier are left out.", "These are the figures of the magnetic order that is given, and can change much with that order.", "The remaining notes are on the crystal's structure and ground state.", "r²SCAN can give a metal moments that are too large, or that the real one lacks, and can choose the wrong order."], "caution": "The crystal's structure or ground state is in some doubt; see the notes after the results.", "values": {"plasma_frequency_eV": 1.67, "rms_fermi_velocity_1e5_m_per_s": 1.09, "resistivity_times_mean_free_path_1e-16_ohm_m2": 21.2, "lowest_plasma_frequency_eV": 1.5, "highest_plasma_frequency_eV": 1.76, "resistivity_times_mean_free_path_along_best_axis_1e-16_ohm_m2": 19.3, "resistivity_times_mean_free_path_along_worst_axis_1e-16_ohm_m2": 24.8, "spin_polarisation_of_current_percent": -1}, "structure": {"cell": {"a": 8.932, "b": 5.234, "c": 8.841, "beta": 109.11}, "sites": [["Hf", "2a", 0, 0, 0], ["Hf", "2a", 0.1116, 0, 0.3783], ["Hf", "2a", 0.4862, 0, 0.5104], ["Ti", "2a", 0.6219, 0, 0.8808], ["V", "2a", 0.0488, 0, 0.6833], ["V", "2a", 0.326, 0, 0.9381], ["V", "2a", 0.5545, 0, 0.1788], ["V", "2a", 0.7957, 0, 0.4434], ["V", "4b", 0.2939, 0.2635, 0.7026], ["V", "4b", 0.3044, 0.2476, 0.189]], "relaxed_in": "r²SCAN", "starting_structure": "a calculated one from the Materials Project"}, "ground_state": {"method": "r²SCAN", "program": "dft", "energy_above_hull_meV_per_atom": 56, "magnetic_order": "ferrimagnetic", "kind_of_order_is_decided_in_this_method": false}, "notes_on_the_results": {"notes": ["The plasma frequency is 1.76 eV at 9° from the normal to the bc plane, 1.73 along b and 1.50 at 9° from c, with a root mean square of 1.67.", "The resistivity times λ is 19.3 × 10⁻¹⁶ Ω m² at 6° from the normal to the bc plane, 20.1 along b and 24.8 at 6° from c, with a harmonic mean of 21.2.", "The mean plasma frequency is 1.18 eV for the majority spin and 1.18 eV for the minority spin, which add in squares. In these sums the two spins have 0.66 and 0.78 states per eV and atom, with root-mean-square velocities of 1.14 and 1.05 × 10⁵ m/s. With one relaxation time, the current's spin polarisation is 1%, in favour of the minority spin.", "The remaining notes are on the crystal's structure and ground state.", "The crystal's relaxation began in space group R3m with 12 atoms in the primitive cell, and didn't keep that symmetry.", "The magnetic order is undecided, since the lowest states are too close to rank with confidence."]}, "run_times": {"this_property": ["r²SCAN single point with band energies, 6 runs (12 atoms, 500 k-points, spin-polarised): from 67 s (bands at 115 k-points) to 2.7 min (bands at 320 k-points) on 16 vCPUs, summing to 11 min.", "BoltzTraP2, band interpolation and Boltzmann transport, 3 runs (12 atoms): from 7 s (24 bands, 115 irreducible k-points) to 9 s (25 bands, 775 irreducible k-points) on 4 vCPUs (Intel Xeon), summing to 23 s.", "Together these used 2.8 vCPU-hours."]}}